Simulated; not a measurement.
{"formula": "PmSmTb2N4", "space_group": "P2/m", "property": "band gap", "method": {"name": "HSE06, without phonons or spin–orbit coupling", "program": "our DFT code", "known_error": "In our tests on six semiconductors with 4f electrons in the core, HSE06's gap was narrower than the measured one, mostly an edge of absorption, by 0.35 eV on average and by up to 0.6."}, "notes": ["Real 4f levels can lie within the gap, and absorb light below it.", "Coordinates of k are in the reciprocal axes of the conventional cell.", "The remaining notes are on the crystal's structure and ground state.", "Pm, Sm and Tb are calculated as trivalent, with their 4f electrons held in the core, so those moments and levels are left out. Their PAW files are pslibrary's, regenerated with an added f projector that was set by agreement with VASP.", "Sm's empty 4f level may really lie below the conduction band, and narrow the gap."], "values": {"band_gap_eV": 0.69, "gap_type": "direct", "valence_top_at": "Γ", "conduction_bottom_at": "Γ", "least_direct_gap_eV": 0.69}, "structure": {"cell": {"a": 6.127, "b": 3.537, "c": 6.129, "beta": 109.46}, "sites": [["Pm", "1a", 0, 0, 0], ["Sm", "1e", 0.5, 0.5, 0], ["Tb", "1f", 0, 0.5, 0.5], ["Tb", "1g", 0.5, 0, 0.5], ["N", "2m", 0.2489, 0, 0.7438], ["N", "2n", 0.2533, 0.5, 0.2569]], "relaxed_in": "r²SCAN", "starting_structure": "a calculated one from the Alexandria database"}, "ground_state": {"method": "r²SCAN", "program": "our DFT code", "energy_above_hull_meV_per_atom": 9, "band_gap_eV": 0.22, "magnetic_order_without_4f_moments": "none"}, "notes_on_the_results": {"notes": ["The conduction bands are as low at the zone-boundary point k = (0.5, 0.5, −0.5), to within 0.01 eV."]}, "run_times": {"this_property": ["Our DFT code, HSE06 single point with band energies, 2 runs (8 atoms, 128 k-points): 1.7 min (bands at 3 k-points) and 4.4 min (bands at 5 k-points) on 16 vCPUs."]}}